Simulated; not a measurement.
{"formula": "LiSrRhF6", "space_group": "P312", "property": "electric field gradients and quadrupole couplings", "method": {"name": "r²SCAN", "program": "dft", "known_error": "In our tests on 74 crystals, 83 quadrupole couplings of various elements lay typically 10% from the measured ones, and within 25% four times in five, though small ones can be far off."}, "notes": ["The gradients are for atoms at rest. Vzz is the tensor's principal value of largest size. A coupling is the size of eQVzz/h, for the isotope's tabulated quadrupole moment Q (Stone, IAEA, INDC(NDS)-0833, 2021).", "The remaining notes are on the crystal's structure and ground state.", "In our tests on compounds of Rh, Ir, Pd, Pt or Au with oxygen or a halogen, the gap in r²SCAN was typically 30 to 50% narrower than HSE06's, which may itself be too wide."], "values": {"sites": {"Li": {"Vzz_1e21_V_per_m2": -0.016, "asymmetry": 0.0, "Vzz_axis": "along c", "isotope": "7Li", "quadrupole_coupling_size_MHz": 0.016, "highest_NQR_line_MHz": 0.008}, "Sr": {"Vzz_1e21_V_per_m2": -5.07, "asymmetry": 0.0, "isotope": "87Sr", "quadrupole_coupling_size_MHz": 37.4, "highest_NQR_line_MHz": 6.23}, "Rh": {"Vzz_1e21_V_per_m2": -0.42, "asymmetry": 0.0}, "F": {"Vzz_1e21_V_per_m2": 13.6, "asymmetry": 0.19}}}, "structure": {"cell": {"a": 5.211, "c": 5.289}, "sites": [["Li", "1a", 0, 0, 0], ["Sr", "1d", "1/3", "2/3", 0.5], ["Rh", "1e", "2/3", "1/3", 0], ["F", "6l", 0.3407, 0.03, 0.7901]], "relaxed_in": "r²SCAN", "starting_structure": "a calculated one from the Alexandria database"}, "ground_state": {"method": "r²SCAN", "program": "dft", "energy_above_hull_meV_per_atom": 2, "magnetic_order": "none"}, "run_times": {"this_property": ["r²SCAN single point with electric field gradients (9 atoms, 7×7×7 k-mesh): 17 s on 4 vCPUs (Intel Xeon)."]}}